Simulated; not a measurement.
{"fragment": "SiH4", "formula": "SiH4", "covered_by": "CO*, 12 in the cell, or 9.6 a nm²", "face": "tetragonal WSi₂(112)", "about": "Part of a network of reactions for the thermal atomic layer deposition of WSi2 on itself. The slab was cut from the crystal at rev-vdW-DF2's lattice (a = 3.226, c = 7.858 Å), and is 8.4 Å thick, with its lowest 57% of atoms held and Si outermost. In rev-vdW-DF2 it had the lowest surface energy of 19 endings of 9 low-index faces that aren't polar, each in its smallest cell, at chemical potentials midway between those of the film's equilibria with its two neighbouring solids. In rev-vdW-DF2's tests of this slab with Cl, CO and an adatom, a finer k-mesh than the energies' moved an energy of adsorption by up to 0.005 eV (0.3%), a wider cell (where the site was the same) by 0.04 eV (2.4%), and more held layers by 0.09 eV (5.5%), where the percentages are of those energies' mean size. Its outer atoms shift off their symmetric places, in patterns that lie within 0.02 eV a cell of one another. The film is taken to be this form of the crystal, though it may grow in another, or be amorphous.", "method": "Plane-wave PAW DFT in our DFT code. rev-vdW-DF2 made the structures and vibrations, from starts that learned potentials proposed, and r²SCAN+rVV10, optB88-vdW and RPBE are single points on those structures. optB88-vdW is close kin to rev-vdW-DF2, so their agreement shows little. RPBE has no dispersion, so it binds large fragments too weakly, to the slab and to each other. A star marks what is adsorbed. Energies are electronic, with no zero-point energy unless they say so. PET-MAD ran with D3 dispersion. The slab is W24Si60, with its lowest 48 atoms held, in a cell of 1.24 nm² by 27.5 Å, with a dipole correction. Its k-mesh is 2×2 shifted for structures and 3×3 for energies, which are extrapolated from a Gaussian smearing of 0.2 eV. Each energy had a search for lower electronic states. rev-vdW-DF2's also tested for a magnet, and the other methods have spin only where it found one. In a bond or a structure the slab's atoms are marked (s) and the layer's (l), and z is from the slab's highest atom under the layer alone. Atoms count as bonded within 1.22 times the sum of their covalent radii plus 0.1 Å, and hollows of different stacking aren't told apart. Wavenumbers are with the slab held still, so by the reduced mass the stretch of a bond to one of its atoms is too low, by up to about half where that atom is much the lighter. The layer is held still too, so the stretch of a heavy atom's bond to one of its light atoms can be several times too low. The layer's copies are spectators, and whatever the equation names is added to them. Every structure has that same count, which stay whole on the slab but are arranged anew, and its energy is taken against the layer alone, as its own search arranged it, which needn't be the lowest way. What is added can squeeze the spectators into the rest of a small cell, which can cost more than on a wide face at this coverage. Only a metal atom that is added, bare or in a complex, may bond to spectators, and not if one of its ligands is their like. Any other bond to one counts as another species, and so as another step. Whether such a layer would form, or last at a process's temperature, isn't tested here.", "the_layer_alone_in_rev-vdW-DF2": {"copies_by_their_bonds": {"C to 2 Si": 5, "C to 1 W": 3, "C to 1 Si and 1 W": 3, "C to 1 Si": 1}, "it_rebuilds_the_face": "It moves atoms of the slab by up to about 1.7 Å."}, "known_errors": ["Against 9 binding energies of H, O and small molecules on Ru, Rh and Ir, derived from measurements, the mean absolute error was 0.33 eV (29% of the mean size) in rev-vdW-DF2, 0.49 (43%) in r²SCAN+rVV10, 0.33 (29%) in optB88-vdW and 0.29 (25%) in RPBE. In rev-vdW-DF2, all of them were too strong. RPBE's error is mostly that of NH₃ and two alkanes, which it binds too weakly or not at all. In rev-vdW-DF2, 7 differences between them of over 0.2 eV (0.61 on average) were 25% off, and 100% had the right sign. So rev-vdW-DF2 missed our pass mark (0.2 eV and 25%, with differences under 50% off and 85% right in sign). Trends between faces are barely tested. No measured case had a halogen, a precursor or a large ligand, or was on Mo or a compound.", "That check is of clean faces. Among spectators only two values were checked, water's binding among O on Ru and CO's barrier to burning among O on Rh (with 0.44 of a layer, against the measured 0.5), and the mean absolute error was 0.18 eV (20% of the mean size) in rev-vdW-DF2, 0.33 (37%) in r²SCAN+rVV10, 0.18 (21%) in optB88-vdW and 0.27 (30%) in RPBE. These are too few for a pass.", "A lower arrangement may exist. A fragment that is no step's reactant has seldom had such a start.", "Of 161 random states and tops on covered faces, a search twice as long from another seed found one lower by over 0.1 eV for 29 (18%), by 1.12 eV at most, and only a higher one for 25. It found one for 1 of the 2 that had none.", "In 14 random cases with no spin in the narrower cells, VASP's r²SCAN+rVV10 gave the saddles' heights over their two ends within 0.008 eV of this program's on average (1.0% of their mean size), and 0.04 eV at worst."], "search": "The learned potential PET-MAD relaxed 112 starts, and then 64 changes to the lowest. The starts brought the free molecule down onto the layer or into a hole in it, or took its poses from the clean face, so a lower form may lie behind a barrier. Some were set aside, as one of the slab's atoms left its site (20 starts); two spectators came within bonding distance (13 starts). Another learned potential relaxed the lowest again. DFT relaxed 5 of the proposed structures.", "reaction": "SiH4(g) → SiH4*", "its_energy_eV": {"covered": {"rev-vdW-DF2": -0.21, "r²SCAN+rVV10": -0.21, "optB88-vdW": -0.26, "RPBE": 0.5, "range": "0.76 eV, 258% of their mean size (0.05 eV without RPBE)", "signs": "differ, but only by RPBE's"}, "clean": {"rev-vdW-DF2": -0.23, "r²SCAN+rVV10": -0.23, "optB88-vdW": -0.28, "RPBE": 0.1}}, "rise_from_the_clean_face_eV": {"rev-vdW-DF2": 0.03, "r²SCAN+rVV10": 0.01, "optB88-vdW": 0.02, "RPBE": 0.4, "range": "0.39 eV, 339% of their mean size (0.02 eV without RPBE)", "signs": "too near zero to tell"}, "in_rev-vdW-DF2": {"bonded": "no bond to the slab", "bonded_on_the_clean_face": "no bond to the slab", "bonds_to_the_slab_Å": "none, and the nearest contact is 2.52 Å", "own_bonds_Å": {"Si1–H2": 1.49, "Si1–H3": 1.52, "Si1–H4": 1.49, "Si1–H5": 1.48}, "bader_charge_e": 0.06, "bader_charges_e": {"Si1": 2.62, "H2": -0.64, "H3": -0.65, "H4": -0.64, "H5": -0.63}, "work_function_eV": {"the_layer_alone": 6.04, "with_it": 5.79}, "wavenumbers_cm-1": "54 77 94 189 270 285 871 883 889 931 946 2003 2167 2198 2213", "to_the_nearest_spectators_Å": ["H2–O(l) 3.07", "Si1–O(l) 3.11", "H4–O(l) 3.37"], "structure_Å": "Si1 0.00 0.00 2.90; H2 1.48 0.10 2.74; H3 -0.56 -0.36 1.54; H4 -0.59 1.30 3.32; H5 -0.35 -1.09 3.84; O(l) 3.90 1.58 1.57; O(l) 0.78 2.14 0.79; O(l) -2.00 3.99 1.88"}, "doubts": ["Some of these results are doubtful; see the notes after them."], "notes_on_the_results": {"doubts": ["SiH4*, with the layer, moves an atom of the slab by about 2.26 Å, so it doesn't simply lie on the face as that was cut.", "The layer itself may not last. In rev-vdW-DF2 a structure of it in which one of the slab's atoms left its site lay 1.03 eV lower, and was set aside."]}, "run_times": ["a search for a fragment's layers with the learned potential PET-MAD (140 atoms): 8,206 s on 16 vCPUs (AMD EPYC).", "anneals by molecular dynamics, and relaxations with a learned potential, and not DFT (108 atoms): 87 s on one shared H100.", "relaxations with a learned potential, and not DFT, 2 runs (108 to 113 atoms): 2 to 3 s each on one shared H100.", "rev-vdW-DF2 relaxation of a slab in our DFT code, 10 runs (108 to 113 atoms): 197 to 382 s each on 16 vCPUs (AMD EPYC, Intel Xeon).", "rev-vdW-DF2 single point on a slab in our DFT code, with a search for lower electronic states, 6 runs (108 to 113 atoms): 23 to 558 s each on 16 vCPUs (AMD EPYC, Intel Xeon).", "a search for a fragment's poses with the learned potential PET-MAD (89 atoms): 140 s on 16 vCPUs (AMD EPYC).", "a search for a fragment's poses among spectators with the learned potential PET-MAD (113 atoms): 770 s on 16 vCPUs (AMD EPYC).", "r²SCAN+rVV10 single point on a slab in our DFT code, with a search for lower electronic states, 3 runs (108 to 113 atoms): 241 to 294 s each on 16 vCPUs (Intel Xeon).", "optB88-vdW single point on a slab in our DFT code, with a search for lower electronic states, 3 runs (108 to 113 atoms): 69 to 223 s each on 16 vCPUs (Intel Xeon).", "RPBE single point on a slab in our DFT code, with a search for lower electronic states, 3 runs (108 to 113 atoms): 48 to 100 s each on 16 vCPUs (AMD EPYC, Intel Xeon).", "rev-vdW-DF2 force constants of an adsorbate by finite differences in our DFT code (113 atoms): 942 s on 16 vCPUs (Intel Xeon)."]}